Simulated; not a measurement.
{"formula": "C6O3N6", "space_group": "P6_3/m", "property": "Bader charges", "method": {"name": "r²SCAN+rVV10, with Bader's analysis of the density", "program": "our DFT code", "known_error": "In our tests on over 100 crystals, our DFT code's and VASP's mean charges of an element differed by 0.01 e in the median, and by about 0.3 e at most, in perchlorates, where our DFT code's match a calculation with all the electrons."}, "notes": ["Sites are numbered by element in the order of the structure's list, and are given only where an element's atoms differ by 0.05 e or more.", "A Bader charge is not an oxidation state: in a salt it's usually smaller, and in an alloy it also counts how the atoms share the space.", "Our own script averages the atoms' charges, and gives any maximum of the density on a bond between two like atoms of a non-metal or metalloid to those atoms.", "The remaining notes are on the crystal's structure and ground state.", "In a crystal of molecules, the gap in r²SCAN+rVV10 was typically 35 to 45% narrower than by G₀W₀ in our tests."], "structure": {"cell": {"a": 9.053, "c": 5.342}, "sites": [["C", "6h", 0.1486, 0.5279, 0.25], ["C", "6h", 0.2044, 0.7095, 0.25], ["O", "6h", -0.0017, 0.4148, 0.25], ["N", "6h", 0.0835, 0.7497, 0.25], ["N", "6h", 0.2156, 0.1968, 0.25]], "relaxed_in": "r²SCAN+rVV10", "starting_structure": "a measured one from the Crystallography Open Database"}, "values": {"mean_charges_e": {"C": 0.76, "O": -1.2, "N": -0.16}, "charges_of_unlike_sites_e": {"C1": 1.13, "C2": 0.39, "N1": -0.53, "N2": 0.21}, "mean_basin_volumes_Å3": {"C": 8.0, "O": 17.2, "N": 13.8}}, "ground_state": {"method": "r²SCAN+rVV10", "program": "our DFT code", "energy_above_hull_meV_per_atom": 507, "magnetic_order": "none"}, "notes_on_the_results": {"notes": ["The basins leave out 4% of the cell, where the density is under 0.001 electrons per bohr³."]}, "run_times": {"this_property": ["Our DFT code, r²SCAN+rVV10 single point with Bader charges (30 atoms, 112 k-points): 15 s on 16 vCPUs (Intel Xeon)."]}}